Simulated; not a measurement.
{"formula": "HfPd2Pt", "space_group": "I4/mmm", "property": "orbital make-up of the electronic states", "method": {"name": "r²SCAN, with Löwdin's projections of the states", "program": "our DFT code", "known_error": "In our tests on 61 crystals, our DFT code and VASP agreed within 0.05 eV on a centre and 1 point on a share nine times in ten, but another choice of orbitals often changes a share by 10 to 60% of itself, and typically moves a centre by 0.1 eV, or by 0.3 for an early metal's d and 0.7 for a metal's p."}, "notes": ["Our DFT code projects the states on free atoms' orbitals, made orthogonal by Löwdin's method, and our own script averages over energy, so counts and shares are approximate.", "A shell's centre is the mean energy of the middle 80% of its filled states, over all its element's atoms, and its marks are the means around their 10% and 90% points. Its count includes its share of the bonds, so a formally empty shell has one too.", "Energies are from the Fermi level, and states are counted down to −12 eV, or −17 for Hf 5d. A shell may have gaps between its marks, so its centre is a mean and needn't be a level. Weight in a distant band can pull a mark far out, and the centre too.", "Densities of states are of both spins, and are converged to about 5%, except beside narrow peaks and in dips. Those at the Fermi level are averaged over about 0.1 eV, so beside a steep edge they take in its tail.", "The rest of the states lies in shells that aren't named, such as most elements' outer s, or in no orbital, as between the atoms. Most metals' empty p shells aren't projected on, so their neighbours' counts and shares take in part of that weight.", "These states are calculated without spin–orbit coupling, which would split Hf 5d and Pt 5d."], "structure": {"cell": {"a": 3.974, "c": 8.106}, "sites": [["Hf", "2a", 0, 0, 0], ["Pd", "4d", 0, 0.5, 0.25], ["Pt", "2b", 0, 0, 0.5]], "relaxed_in": "r²SCAN", "starting_structure": "a calculated one from the Alexandria database"}, "values": {"filled_shells": {"Hf 5d": {"electrons_per_atom": 2.8, "centre_eV": -3.08, "lower_mark_eV": -5.4, "upper_mark_eV": -0.5}, "Pd 4d": {"electrons_per_atom": 9.2, "centre_eV": -2.98, "lower_mark_eV": -5.0, "upper_mark_eV": -1.1}, "Pt 5d": {"electrons_per_atom": 9.0, "centre_eV": -3.3, "lower_mark_eV": -5.1, "upper_mark_eV": -1.0}}, "states_at_the_fermi_level_per_eV_per_atom": 0.33, "mean_states_per_eV_per_atom_in_ranges_from_the_fermi_level": {"−1.5 to 0 eV": 0.93, "−0.3 to 0 eV": 0.41, "0 to 0.3 eV": 0.3, "0 to 1.5 eV": 0.28}, "shares_at_the_fermi_level_percent": {"Hf 5d": 35, "Pd 4d": 20, "Pt 5d": 17, "the rest": 28}, "states_at_the_fermi_level_per_eV_per_atom_of_its_element": {"Hf 5d": 0.47, "Pd 4d": 0.13, "Pt 5d": 0.23}}, "ground_state": {"method": "r²SCAN", "program": "our DFT code", "energy_above_hull_meV_per_atom": 77, "magnetic_order": "none"}, "notes_on_the_results": {"notes": ["Within 1.5 eV of the Fermi level the density of states, per eV and atom and averaged over about 0.1 eV, is highest (1.55) at −0.50 eV. It stays above half of that from −1.13 to −0.33 eV. Within 1.5 eV of the Fermi level it is lowest (0.23) at +1.30 eV.", "The remaining notes are on the crystal's structure and ground state.", "The crystal lies 77 meV per atom above another structure of this formula, one from Alexandria in space group P4/mmm."]}, "run_times": {"this_property": ["Our DFT code, r²SCAN single point with density of states (4 atoms, 10×10×10 k-mesh, 18×18×18 k-mesh for the density of states): 34 s on 4 vCPUs (Intel Xeon)."]}}